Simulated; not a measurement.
{"material": "amorphous SiO₂/largely crystalline HfO₂ with an oxide layer of 75% Sr and 25% Ta", "family": "dipole layers between amorphous silica and largely crystalline hafnia", "design": {"dopant": "Sr", "codopant": "Ta", "share": 25}, "added_cations_1e14_per_cm2": {"Sr": 5.44, "Ta": 1.81}, "method": "Learned potentials made this structure. NEP89 quenched the two films, and PET-MAD relaxed them, and then, with every mass set to 25 u, melted the middle of the stack at 5000 K, held it at 3200 K for 4.5 ps, cooled it to 1400 K in 9 ps and then to 100 K, and relaxed it. r²SCAN at 500 eV (PAW, Γ point, dipole correction) then relaxed it for up to 12 steps, towards 0.12 eV/Å. Atoms tagged 0 stayed where the potentials put them, and those tagged 2 moved as one body. The undoped stacks' and crystalline oxides' values were calculated beforehand in the DFT code, with the same PAW files. A threshold shift is the vacuum step of a blank, which is the same stack with a layer of HfO₂, less this stack's.", "check_against_measurements": "This method missed its check: for six elements, differences between mean shifts were 0.32 V off, where 0.25 was allowed and predicting no change gives 0.44. That supports a large change's direction, and not its size. The other quantities are unchecked. Measured with Sr alone, in other stacks: the most negative of five caps of unknown dose (Kirsch et al., Applied Physics Letters, 2008), whose shifts were 0.25 to 0.6 V in size (Sivasubramani et al., VLSI Symposium 2007).", "limits": "There is no silicon channel, gate metal or fixed charge, and the layer was put at the interface by hand. The potentials have no explicit long-range electrostatics. PET-MAD's energies favour large dipoles more than r²SCAN's do, so it probably exaggerates differences between layers. The slab's free faces can set its gap. The melt's height is fixed by an assumed volume for each oxide, which the added thickness mostly repeats.", "note": "This is one small glass. Its step scatters from glass to glass by 0.6 to 1.2 V, depending on the layer, so only the mean of many is a prediction. A state's shares are as the DFT code divides it among the atoms, and another division would give other shares.", "zero_of_the_shifts": "The blank only adds HfO₂ to HfO₂, which should shift nothing, yet its vacuum step lies 0.26 ± 0.05 V from that of the stack with no layer, for an unknown cause. So the zero of these shifts is unsure by about that much, and those from the blank were mostly more negative than the measured ones.", "threshold_shift_of_all_cells_V": {"mean": -0.908, "standard_error": 0.078, "cells": 128, "mean_from_the_stack_with_no_layer": -0.643}, "r2SCAN": {"vacuum_step_hafnia_less_silica_eV": -0.507, "slab_gap_eV": 3.7, "highest_filled_state_shares": {"O": 0.94, "Si": 0.01, "Hf": 0.04, "Sr": 0.01, "Ta": 0.0}, "lowest_empty_state_shares": {"O": 0.67, "Si": 0.27, "Hf": 0.0, "Sr": 0.06, "Ta": 0.0}, "threshold_shift_V": -0.468, "largest_force_left_eV_per_angstrom": 0.135, "dopants": {"Sr": {"effective_coordination_number": 4.67, "oxygen_bond_angstrom": 2.509, "share_of_its_oxygens_on_Si": 0.46, "share_of_its_oxygens_on_Hf": 0.42}, "Ta": {"effective_coordination_number": 4.29, "oxygen_bond_angstrom": 1.9, "share_of_its_oxygens_on_Si": 0.0, "share_of_its_oxygens_on_Hf": 0.67}}, "Si_O_Si_bridges": 45, "oxygens_on_one_Si": 6, "O_O_bonds": 0}, "structure_from_the_learned_potentials": {"cell_angstrom": [10.5, 10.5, 30.0], "elements": "O O O O O O Si O Si Si Si O O O O O Si Si Si O O O O O O Si Si Si O O O Si O O O O Si O O O O Si O O O O Si Si O O Si Si O O Si O O O O O Si Si Si Si O O O Si O O O Si O O Hf O O Hf O Hf O O O Hf O Hf O O O O Hf O Hf Hf Hf Hf O O O O O O Hf O O O Hf O Hf O O O O Hf O O Hf Hf O O O Hf O O Hf O Hf O O O Hf Hf O O O Hf Hf O O O O Hf O O O O Sr O Sr O Sr O Ta Ta Sr Sr O O O O O Sr O", "tags": "1011100110110100010100100110001000010111100100001000111100111110010101012111221222212211122121112112112221111211222212122112211221112212211122211111111111111111111", "positions_angstrom": [[7.729, 2.612, 10.021], [5.072, 6.774, 6.777], [5.91, 5.775, 9.976], [8.077, 4.34, 11.982], [1.924, 8.625, 11.492], [7.881, 7.636, 6.44], [1.552, 8.604, 6.782], [6.24, 8.038, 11.346], [4.361, 5.386, 10.042], [4.148, 9.952, 6.615], [9.515, 0.246, 11.335], [3.586, 6.528, 10.909], [2.979, 3.093, 6.684], [3.779, 2.288, 12.746], [3.766, 5.393, 8.507], [9.77, 1.144, 8.872], [4.413, 2.364, 6.916], [4.5, 9.392, 14.428], [8.202, 1.289, 9.275], [4.37, 3.994, 10.904], [1.189, 4.68, 8.266], [5.832, 3.13, 6.608], [1.446, 8.948, 13.989], [2.469, 7.542, 7.647], [9.342, 5.638, 5.719], [2.111, 7.011, 11.365], [3.32, 0.846, 12.215], [9.357, 4.074, 6.165], [6.7, 7.83, 8.631], [0.802, 9.751, 7.646], [1.137, 6.6, 10.153], [0.252, 5.694, 9.127], [4.373, 0.968, 6.067], [9.897, 6.681, 8.127], [2.63, 5.498, 6.184], [8.238, 6.659, 10.467], [3.447, 0.871, 9.069], [8.968, 1.652, 12.029], [0.32, 10.276, 10.426], [6.319, 2.4, 12.157], [9.638, 6.278, 12.635], [7.42, 2.819, 6.888], [1.883, 1.278, 8.886], [5.23, 4.399, 13.518], [0.444, 3.66, 6.078], [4.423, 2.023, 8.504], [1.805, 4.212, 6.809], [0.62, 0.262, 8.885], [5.896, 9.779, 19.358], [3.784, 10.035, 8.207], [9.432, 7.019, 6.586], [6.34, 7.835, 7.054], [4.184, 10.209, 12.973], [9.908, 4.812, 10.197], [6.753, 7.16, 10.117], [1.684, 7.017, 15.597], [8.34, 2.939, 5.479], [7.462, 1.465, 7.821], [3.765, 10.107, 15.596], [3.765, 0.665, 10.648], [4.923, 3.39, 12.345], [9.039, 5.57, 11.377], [2.278, 7.5, 14.235], [3.541, 6.37, 7.232], [8.438, 3.956, 7.564], [8.157, 10.498, 10.343], [2.795, 9.296, 5.91], [7.82, 2.813, 11.623], [5.598, 9.187, 6.49], [9.938, 9.774, 12.564], [0.24, 7.899, 6.043], [1.104, 9.572, 12.532], [7.727, 3.038, 22.502], [3.577, 1.241, 20.817], [2.082, 6.562, 20.358], [7.588, 6.282, 15.48], [7.726, 10.039, 22.503], [3.888, 1.284, 23.0], [1.087, 1.228, 20.538], [1.223, 6.533, 24.095], [7.77, 1.286, 24.46], [10.255, 6.535, 22.701], [10.254, 3.035, 22.703], [7.495, 3.039, 20.348], [2.518, 4.784, 24.471], [1.223, 3.033, 24.095], [0.996, 8.295, 20.642], [3.33, 9.972, 18.673], [6.067, 3.14, 18.882], [7.77, 4.786, 24.458], [6.477, 3.033, 24.089], [3.621, 8.33, 20.799], [9.14, 4.784, 22.987], [2.228, 3.037, 20.348], [4.88, 4.837, 19.24], [7.502, 10.228, 20.43], [0.077, 1.284, 24.515], [0.392, 6.603, 18.843], [8.897, 1.31, 20.874], [5.331, 1.283, 24.521], [3.619, 3.13, 18.88], [5.773, 8.076, 17.127], [1.223, 10.033, 24.095], [0.076, 4.785, 24.517], [2.477, 6.537, 22.514], [5.396, 1.157, 17.251], [10.094, 4.669, 18.98], [8.924, 4.73, 20.83], [4.905, 1.377, 19.086], [10.253, 10.033, 22.704], [10.287, 3.216, 14.541], [0.839, 3.017, 18.816], [5.001, 10.034, 22.708], [6.477, 6.532, 24.088], [2.518, 1.287, 24.472], [5.33, 8.282, 24.52], [4.566, 8.312, 18.832], [9.14, 1.284, 22.988], [0.674, 9.889, 18.734], [2.475, 3.038, 22.512], [7.728, 6.538, 22.502], [7.524, 6.304, 20.477], [6.309, 4.726, 20.753], [2.518, 8.286, 24.469], [3.89, 8.283, 22.998], [8.57, 8.24, 20.653], [9.897, 8.359, 19.027], [5.33, 4.783, 24.52], [7.769, 8.285, 24.457], [5.737, 5.308, 17.382], [2.182, 9.984, 20.372], [10.17, 1.297, 19.07], [0.076, 8.282, 24.517], [5.001, 3.034, 22.708], [7.845, 2.18, 15.788], [6.477, 10.032, 24.09], [9.141, 8.284, 22.987], [1.091, 4.795, 20.502], [6.352, 1.38, 20.62], [5.937, 6.939, 19.53], [5.002, 6.533, 22.706], [3.888, 4.783, 22.999], [2.475, 10.04, 22.513], [3.584, 4.83, 20.88], [8.607, 8.044, 17.471], [1.957, 6.527, 12.931], [6.145, 6.662, 13.516], [3.891, 7.852, 14.136], [7.131, 10.192, 16.662], [3.414, 6.539, 18.82], [5.745, 3.218, 16.101], [1.753, 0.576, 12.482], [9.582, 2.746, 16.111], [7.106, 6.7, 17.194], [10.178, 5.77, 14.868], [6.434, 10.187, 12.159], [9.847, 4.449, 16.928], [8.225, 5.805, 18.653], [6.108, 9.24, 14.356], [8.654, 10.308, 18.821], [10.437, 1.242, 16.917], [1.689, 9.939, 16.496], [8.818, 2.887, 18.825]]}, "structure_after_r2SCAN": {"cell_angstrom": [10.5, 10.5, 30.0], "elements": "O O O O O O Si O Si Si Si O O O O O Si Si Si O O O O O O Si Si Si O O O Si O O O O Si O O O O Si O O O O Si Si O O Si Si O O Si O O O O O Si Si Si Si O O O Si O O O Si O O Hf O O Hf O Hf O O O Hf O Hf O O O O Hf O Hf Hf Hf Hf O O O O O O Hf O O O Hf O Hf O O O O Hf O O Hf Hf O O O Hf O O Hf O Hf O O O Hf Hf O O O Hf Hf O O O O Hf O O O O Sr O Sr O Sr O Ta Ta Sr Sr O O O O O Sr O", "tags": "1011100110110100010100100110001000010111100100001000111100111110010101012111221222212211122121112112112221111211222212122112211221112212211122211111111111111111111", "positions_angstrom": [[7.732, 2.62, 10.004], [5.072, 6.774, 6.777], [5.914, 5.764, 9.986], [8.077, 4.291, 11.986], [1.881, 8.549, 11.552], [7.881, 7.636, 6.44], [1.552, 8.604, 6.782], [6.223, 8.034, 11.364], [4.372, 5.339, 10.033], [4.148, 9.952, 6.615], [9.515, 0.215, 11.296], [3.589, 6.466, 10.908], [2.979, 3.093, 6.684], [3.781, 2.15, 12.7], [3.766, 5.393, 8.507], [9.77, 1.144, 8.872], [4.413, 2.364, 6.916], [4.341, 9.344, 14.411], [8.202, 1.289, 9.275], [4.354, 3.884, 10.78], [1.189, 4.68, 8.266], [5.832, 3.13, 6.608], [1.235, 8.733, 14.033], [2.469, 7.542, 7.647], [9.342, 5.638, 5.719], [2.111, 6.949, 11.358], [3.308, 0.698, 12.202], [9.357, 4.074, 6.165], [6.7, 7.83, 8.631], [0.802, 9.751, 7.646], [1.149, 6.602, 10.121], [0.252, 5.694, 9.127], [4.373, 0.968, 6.067], [9.897, 6.681, 8.127], [2.63, 5.498, 6.184], [8.235, 6.659, 10.539], [3.447, 0.871, 9.069], [8.971, 1.621, 11.981], [0.328, 10.25, 10.408], [6.302, 2.333, 12.116], [9.698, 6.124, 12.707], [7.42, 2.819, 6.888], [1.883, 1.278, 8.886], [5.077, 4.38, 13.34], [0.444, 3.66, 6.078], [4.423, 2.023, 8.504], [1.805, 4.212, 6.809], [0.62, 0.262, 8.885], [5.705, 8.732, 19.552], [3.784, 10.035, 8.207], [9.432, 7.019, 6.586], [6.34, 7.835, 7.054], [4.212, 10.021, 12.864], [9.904, 4.82, 10.196], [6.75, 7.157, 10.142], [1.459, 6.664, 15.537], [8.34, 2.939, 5.479], [7.462, 1.465, 7.821], [3.587, 10.348, 15.355], [3.71, 0.584, 10.626], [4.87, 3.292, 12.245], [9.041, 5.538, 11.412], [2.072, 7.284, 14.238], [3.541, 6.37, 7.232], [8.438, 3.956, 7.564], [8.143, 10.48, 10.32], [2.795, 9.296, 5.91], [7.804, 2.774, 11.611], [5.598, 9.187, 6.49], [9.877, 9.715, 12.52], [0.24, 7.899, 6.043], [1.034, 9.461, 12.601], [7.541, 2.093, 22.47], [3.404, 0.282, 20.808], [1.912, 5.636, 20.319], [7.424, 5.579, 15.409], [7.54, 9.094, 22.471], [3.702, 0.339, 22.968], [0.921, 0.315, 20.496], [1.036, 5.588, 24.063], [7.584, 0.341, 24.428], [10.068, 5.59, 22.669], [10.068, 2.09, 22.671], [7.329, 2.117, 20.302], [2.331, 3.839, 24.439], [1.037, 2.088, 24.063], [0.814, 7.393, 20.585], [3.205, 9.075, 18.638], [5.883, 2.188, 18.851], [7.584, 3.841, 24.426], [6.291, 2.088, 24.057], [3.418, 7.375, 20.748], [8.954, 3.839, 22.955], [2.062, 2.116, 20.304], [4.73, 3.904, 19.208], [7.369, 9.272, 20.424], [-0.11, 0.339, 24.483], [0.251, 5.681, 18.816], [8.744, 0.4, 20.825], [5.144, 0.338, 24.489], [3.454, 2.129, 18.821], [5.629, 7.194, 17.095], [1.037, 9.088, 24.063], [-0.11, 3.84, 24.485], [2.29, 5.592, 22.482], [5.401, 0.002, 17.396], [9.926, 3.772, 18.959], [8.748, 3.798, 20.79], [4.762, 0.382, 19.158], [10.067, 9.088, 22.672], [10.025, 2.474, 14.547], [0.673, 2.105, 18.761], [4.815, 9.089, 22.676], [6.291, 5.588, 24.056], [2.331, 0.342, 24.44], [5.144, 7.338, 24.488], [4.41, 7.365, 18.824], [8.954, 0.339, 22.956], [0.54, 9.026, 18.664], [2.289, 2.093, 22.48], [7.542, 5.592, 22.47], [7.36, 5.384, 20.437], [6.145, 3.791, 20.708], [2.332, 7.341, 24.437], [3.703, 7.338, 22.966], [8.424, 7.302, 20.612], [9.774, 7.464, 18.979], [5.144, 3.838, 24.488], [7.583, 7.34, 24.425], [5.597, 4.356, 17.316], [2.011, 9.068, 20.34], [9.986, 0.399, 19.045], [-0.11, 7.337, 24.485], [4.815, 2.088, 22.676], [7.57, 1.428, 15.721], [6.291, 9.087, 24.058], [8.955, 7.338, 22.955], [0.921, 3.865, 20.475], [6.219, 0.44, 20.607], [5.758, 5.966, 19.474], [4.815, 5.588, 22.674], [3.702, 3.838, 22.967], [2.289, 9.095, 22.481], [3.416, 3.871, 20.822], [8.465, 7.095, 17.467], [1.96, 6.373, 12.879], [5.939, 6.506, 13.638], [3.647, 7.822, 14.32], [7.224, 9.301, 16.646], [3.252, 5.589, 18.782], [5.313, 2.069, 16.23], [1.754, 0.429, 12.568], [9.31, 1.97, 16.105], [6.928, 5.78, 17.154], [10.037, 5.123, 14.901], [6.576, 10.088, 12.359], [9.678, 3.671, 16.906], [8.039, 4.867, 18.624], [5.933, 9.039, 14.456], [8.513, 9.366, 18.804], [10.143, 0.407, 16.847], [1.698, 9.496, 16.542], [8.638, 1.982, 18.74]]}, "run_times": ["melt and quench of 2 cells with the learned potential PET-MAD, 64 runs (163 atoms): 2,571 to 5,003 s each on 4 vCPUs (AMD EPYC, Intel Xeon).", "r²SCAN relaxation, 128 runs (163 atoms): 130 to 856 s each on 16 vCPUs (AMD EPYC, Intel Xeon).", "HSE06 single point, 4 runs (163 atoms): 419 to 709 s each on 16 vCPUs (AMD EPYC, Intel Xeon)."]}